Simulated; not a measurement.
{"formula": "LiZnVF6", "space_group": "P321", "property": "a calculation that gave no result", "of": {"calculation": "magnetocrystalline anisotropy", "settings": {"functional": "r2SCAN", "self-consistent": false}}, "method": {"name": "magnetocrystalline anisotropy, for the crystal as relaxed in r²SCAN+U (U = 1 eV on V)", "program": "dft"}, "notes": ["The remaining notes are on the crystal's structure and ground state.", "In our tests on five chlorides and bromides, the gap in r²SCAN with a U was up to 1.5 eV too narrow. We have tested no fluoride, whose gap may be several eV too narrow.", "r²SCAN+U can choose the wrong magnetic order, or give one to a crystal that really has none."], "caution": "The crystal's structure or ground state is in some doubt; see the notes after the results.", "structure": {"cell": {"a": 8.582, "c": 4.514}, "sites": [["Li", "1a", 0, 0, 0], ["Li", "2d", "1/3", "2/3", 0.4905], ["Zn", "3e", 0.3528, 0, 0], ["V", "3f", 0.6838, 0, 0.5], ["F", "6g", 0.1083, 0.5722, 0.7332], ["F", "6g", 0.1118, 0.2234, 0.7602], ["F", "6g", 0.2147, 0.4396, 0.2652]], "relaxed_in": "r²SCAN+U (U = 1 eV on V)", "starting_structure": "a guess, made by putting other elements into another crystal's structure, and relaxing or resizing it with learned potentials"}, "ground_state": {"method": "r²SCAN+U", "program": "dft", "energy_above_hull_meV_per_atom": 0, "magnetic_order": "ferromagnetic", "kind_of_order_is_decided_in_this_method": false}, "notes_on_the_results": {"notes": ["The anisotropy is not settled, since the spins' response to spin–orbit coupling comes out unstable. An unstable response may be the method's fault, or the calculated collinear order may be no minimum.", "The remaining notes are on the crystal's structure and ground state.", "The magnetic order is undecided, since the lowest states are too close to rank with confidence."]}, "run_times": {"this_calculation": ["r²SCAN single point with force-theorem magnetic anisotropy, stopped by an error, 3 runs (27 atoms, 36 k-points, spin-polarised): 74 to 96 s each on 16 vCPUs (Intel Xeon), summing to 4.4 min."]}}